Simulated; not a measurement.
{"formula": "Pb2O3", "space_group": "Cmcm", "property": "large polarons", "method": {"name": "r²SCAN+rVV10, by Fröhlich's model and Feynman's solution of it, from the band masses, the Born charges and the vibrations at Γ, with the response to a field in r²SCAN", "program": "dft", "known_error": "In our tests on six simple semiconductors and halides, the electrons' coupling lay within 20% of the value that follows from measurements in five (listed by Devreese, arXiv:cond-mat/0004497) and was half of it in CuCl (whose measured phonon we took from memory), and holes, edges of d or f bands and compounds of Pb, Bi or Po weren't tested."}, "notes": ["Spin–orbit coupling is left out. Where an edge is made of the levels of Pb, other than s levels, it can change that carrier's mass severalfold, and the other values change with the mass.", "Masses are in electron masses, at the polar phonons' energy from each band edge, and α is the Fröhlich coupling. The model leaves out short-range forces, which can trap a carrier whatever its α.", "Here k is in the reciprocal vectors of the cell that is given.", "The remaining notes are on the crystal's structure and ground state.", "The gap in r²SCAN+rVV10 is typically 20 to 30% too narrow, by our tests."], "caution": "Some of these results are doubtful; see the notes after them.", "values": {"electron_frohlich_coupling": 1.53, "electron_polaron_binding_meV": 68, "electron_polaron_mass_m_e": 0.67, "hole_frohlich_coupling": 2.58, "hole_polaron_binding_meV": 117, "hole_polaron_mass_m_e": 2.4, "mean_longitudinal_polar_phonon_meV": 43}, "structure": {"cell": {"a": 3.341, "b": 11.045, "c": 8.15}, "sites": [["Pb", "4a", 0, 0, 0], ["Pb", "4c", 0, 0.2707, 0.25], ["O", "4c", 0, 0.9247, 0.25], ["O", "8f", 0, 0.3729, 0.5358]], "relaxed_in": "r²SCAN+rVV10", "starting_structure": "a calculated one from the Alexandria database"}, "ground_state": {"method": "r²SCAN+rVV10", "program": "dft", "energy_above_hull_meV_per_atom": 16, "magnetic_order": "none"}, "notes_on_the_results": {"notes": ["ε∞ is 6.71 and ε₀ is 31.0, and 1/ε∞ − 1/ε₀, as a mean over directions, is 0.115. The longitudinal polar modes that screen most lie between 14 and 68 meV. One mean stands for them only roughly.", "Electrons, at the zone-boundary point k = (0, 1, 0): the conductivity mass is 0.50, and α uses ⟨√m⟩² = 0.51. Summed over the polar modes, α is 1.53, and with a mean phonon of 43 meV the length √(ħ/2mω) is 13.1 Å. The polaron is bound by 67.7 meV, and its mass is 0.67.", "Holes, at a point near k = (0.17, 0, 0): the conductivity mass is 1.3, and α uses ⟨√m⟩² = 1.5. Summed over the polar modes, α is 2.58, and with a mean phonon of 44 meV the length √(ħ/2mω) is 7.7 Å. The polaron is bound by 117 meV, and its mass is 2.4. With the band's anisotropy, the coupling is taken to add to the polaron's mass as α = 2.90 would in a round band. By direction and band, the masses run from about 0.83 to 4.1 or more, so one mass stands for them only roughly. Another valley at a point near k = (0, 1, 0.37), 0.07 eV further from the gap, is left out.", "With so narrow a calculated gap, ε∞ and a light band's mass can be far off, and the polarons' values with them.", "The remaining notes are on the crystal's structure and ground state.", "The crystal lies 16 meV per atom above another structure of this formula, one from the Materials Project in space group P2_1/c."]}, "run_times": {"this_property": ["r²SCAN+rVV10 finite-difference Γ-point phonons with their ground state (10 atoms, 162 k-points): 44 s on 16 vCPUs (AMD EPYC).", "r²SCAN DFPT permittivity and Born charges with their ground state (10 atoms, 162 k-points, further k-points of its own for the field's response): 15 s on 16 vCPUs (AMD EPYC).", "r²SCAN+rVV10 single point with band energies, 4 runs (10 atoms, 81 k-points): from 7 s (bands at 9 k-points) to 13 s (bands at 56 k-points) on 4 vCPUs (Intel Xeon), summing to 34 s.", "r²SCAN+rVV10 single point with band energies (10 atoms, 81 k-points, bands at 98 k-points): 5 s on 16 vCPUs (AMD EPYC).", "Together these used 19 vCPU-minutes."]}}